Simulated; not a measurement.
{"fragment": "SiCH3", "formula": "SiCH3", "covered_by": "O*, 18 in the cell, or 14.5 a nm²", "face": "tetragonal MoSi₂(112)", "about": "Part of a network of reactions for the thermal atomic layer deposition of MoSi2 on itself. The slab was cut from the crystal at rev-vdW-DF2's lattice (a = 3.215, c = 7.867 Å), and is 8.3 Å thick, with its lowest 57% of atoms held and Si outermost. In rev-vdW-DF2 it had the lowest surface energy of 19 endings of 9 low-index faces that aren't polar, each in its smallest cell, at chemical potentials midway between those of the film's equilibria with its two neighbouring solids. In rev-vdW-DF2's tests of this slab with Cl, CO and an adatom, a finer k-mesh than the energies' moved an energy of adsorption by up to 0.02 eV (1.8%), a wider cell (where the site was the same) by 0.03 eV (2.3%), and more held layers by 0.09 eV (7.4%), where the percentages are of those energies' mean size. Its outer atoms shift off their symmetric places, in patterns that lie within 0.02 eV a cell of one another. The film is taken to be this form of the crystal, though it may grow in another, or be amorphous.", "method": "Plane-wave PAW DFT in our DFT code. rev-vdW-DF2 made the structures and vibrations, from starts that learned potentials proposed, and r²SCAN+rVV10, optB88-vdW and RPBE are single points on those structures. optB88-vdW is close kin to rev-vdW-DF2, so their agreement shows little. RPBE has no dispersion, so it binds large fragments too weakly, to the slab and to each other. A star marks what is adsorbed. Energies are electronic, with no zero-point energy unless they say so. PET-MAD ran with D3 dispersion. The slab is Mo24Si60, with its lowest 48 atoms held, in a cell of 1.24 nm² by 25 Å, with a dipole correction. Its k-mesh is 2×2 shifted for structures and 3×3 for energies, which are extrapolated from a Gaussian smearing of 0.2 eV. Each energy had a search for lower electronic states. rev-vdW-DF2's also tested for a magnet, and the other methods have spin only where it found one. In a bond or a structure the slab's atoms are marked (s) and the layer's (l), and z is from the slab's highest atom under the layer alone. Atoms count as bonded within 1.22 times the sum of their covalent radii plus 0.1 Å, and hollows of different stacking aren't told apart. Wavenumbers are with the slab held still, so by the reduced mass the stretch of a bond to one of its atoms is too low, by up to about half where that atom is much the lighter. The layer is held still too, so the stretch of a heavy atom's bond to one of its light atoms can be several times too low. The layer's copies are spectators, and whatever the equation names is added to them. Every structure has that same count, which stay whole on the slab but are arranged anew, and its energy is taken against the layer alone, as its own search arranged it, which needn't be the lowest way. What is added can squeeze the spectators into the rest of a small cell, which can cost more than on a wide face at this coverage. Only a metal atom that is added, bare or in a complex, may bond to spectators, and not if one of its ligands is their like. Any other bond to one counts as another species, and so as another step. Whether such a layer would form, or last at a process's temperature, isn't tested here.", "the_layer_alone_in_rev-vdW-DF2": {"copies_by_their_bonds": {"O to 2 Si": 11, "O to 1 Mo and 2 Si": 6, "O to 1 Mo and 1 Si": 1}, "it_rebuilds_the_face": "It moves atoms of the slab by up to about 1.6 Å."}, "known_errors": ["Against 9 binding energies of H, O and small molecules on Ru, Rh and Ir, derived from measurements, the mean absolute error was 0.33 eV (29% of the mean size) in rev-vdW-DF2, 0.49 (43%) in r²SCAN+rVV10, 0.33 (29%) in optB88-vdW and 0.29 (25%) in RPBE. In rev-vdW-DF2, all of them were too strong. RPBE's error is mostly that of NH₃ and two alkanes, which it binds too weakly or not at all. In rev-vdW-DF2, 7 differences between them of over 0.2 eV (0.61 on average) were 25% off, and 100% had the right sign. So rev-vdW-DF2 missed our pass mark (0.2 eV and 25%, with differences under 50% off and 85% right in sign). Trends between faces are barely tested. No measured case had a halogen, a precursor or a large ligand, or was on Mo or a compound.", "That check is of clean faces. Among spectators only two values were checked, water's binding among O on Ru and CO's barrier to burning among O on Rh (with 0.44 of a layer, against the measured 0.5), and the mean absolute error was 0.18 eV (20% of the mean size) in rev-vdW-DF2, 0.33 (37%) in r²SCAN+rVV10, 0.18 (21%) in optB88-vdW and 0.27 (30%) in RPBE. These are too few for a pass.", "A lower arrangement may exist. A fragment that is no step's reactant has seldom had such a start.", "Of 161 random states and tops on covered faces, a search twice as long from another seed found one lower by over 0.1 eV for 29 (18%), by 1.12 eV at most, and only a higher one for 25. It found one for 1 of the 2 that had none.", "In 14 random cases with no spin in the narrower cells, VASP's r²SCAN+rVV10 gave the saddles' heights over their two ends within 0.008 eV of this program's on average (1.0% of their mean size), and 0.04 eV at worst."], "search": "The learned potential PET-MAD relaxed 68 starts, and then 32 changes to the lowest. Some were set aside, as it bonded to a spectator (41 starts); one of the slab's atoms left its site (5 starts). Another learned potential relaxed the lowest again. DFT relaxed 4 of the proposed structures. The given state is from one that was taken from the path of a step.", "reaction": "CH4(g) + SiH4(g) → SiCH3* + 2.5 H2(g)", "its_energy_eV": {"covered": {"rev-vdW-DF2": 1.13, "r²SCAN+rVV10": 1.05, "optB88-vdW": 1.22, "RPBE": 2.27, "range": "1.22 eV, 86% of their mean size (0.17 eV without RPBE)", "signs": "agree"}, "clean": {"rev-vdW-DF2": -0.17, "r²SCAN+rVV10": -0.19, "optB88-vdW": -0.01, "RPBE": 0.34}}, "rise_from_the_clean_face_eV": {"rev-vdW-DF2": 1.3, "r²SCAN+rVV10": 1.24, "optB88-vdW": 1.23, "RPBE": 1.94, "range": "0.71 eV, 50% of their mean size (0.07 eV without RPBE)", "signs": "agree"}, "in_rev-vdW-DF2": {"bonded": "Si to 2 Mo and 3 Si", "bonded_on_the_clean_face": "Si to 1 Mo and 4 Si", "bonds_to_the_slab_Å": {"Si5–Si(s)": [2.38, 2.59, 2.71], "Si5–Mo(s)": [2.63, 2.71]}, "own_bonds_Å": {"C1–H2": 1.09, "C1–H3": 1.1, "C1–H4": 1.1, "C1–Si5": 1.92}, "bader_charge_e": 0.09, "bader_charges_e": {"C1": -0.68, "H2": 0.05, "H3": 0.02, "H4": 0.01, "Si5": 0.68}, "work_function_eV": {"the_layer_alone": 6.2, "with_it": 5.47}, "wavenumbers_cm-1": "150 202 203 220 295 308 625 751 802 1249 1382 1393 2935 3003 3073", "to_the_nearest_spectators_Å": ["H2–O(l) 2.43", "Si5–O(l) 3.04", "Si5–O(l) 3.43"], "structure_Å": "C1 0.00 0.00 1.26; H2 0.23 -1.02 1.58; H3 -0.94 0.31 1.73; H4 0.80 0.66 1.65; Si5 -0.10 0.30 -0.64; Si(s) -1.00 -0.61 -2.89; Mo(s) -1.77 1.63 -2.18; Mo(s) 1.31 -1.40 -2.21; Si(s) 2.03 0.92 -1.48; Si(s) -0.24 2.84 0.28; O(l) 1.49 -2.91 0.71; O(l) -1.27 -2.35 0.31; O(l) -1.61 3.38 -0.62"}, "doubts": ["Some of these results are doubtful; see the notes after them."], "notes_on_the_results": {"doubts": ["SiCH3*, with the layer, moves an atom of the slab by about 1.74 Å, so it doesn't simply lie on the face as that was cut.", "SiCH3* on the clean face moves distant atoms of the slab by up to 0.42 Å, so its energy may include a change of the face itself."]}, "run_times": ["a search for a fragment's layers with the learned potential PET-MAD (105 atoms): 2,355 s on 16 vCPUs (AMD EPYC).", "anneals by molecular dynamics, and relaxations with a learned potential, and not DFT (102 atoms): 101 s on one shared H100.", "relaxations with a learned potential, and not DFT, 2 runs (102 to 107 atoms): 1 to 2 s each on one shared H100.", "rev-vdW-DF2 relaxation of a slab in our DFT code, 8 runs (102 to 107 atoms): 59 to 379 s each on 16 vCPUs (AMD EPYC, Intel Xeon).", "rev-vdW-DF2 single point on a slab in our DFT code, with a search for lower electronic states, 3 runs (102 to 107 atoms): 22 to 414 s each on 16 vCPUs (AMD EPYC, Intel Xeon).", "a search for a fragment's poses with the learned potential PET-MAD (89 atoms): 188 s on 16 vCPUs (AMD EPYC).", "a search for a fragment's poses among spectators with the learned potential PET-MAD (107 atoms): 621 s on 16 vCPUs (AMD EPYC).", "r²SCAN+rVV10 single point on a slab in our DFT code, with a search for lower electronic states, 2 runs (102 to 107 atoms): 142 to 271 s each on 16 vCPUs (AMD EPYC, Intel Xeon).", "optB88-vdW single point on a slab in our DFT code, with a search for lower electronic states, 2 runs (102 to 107 atoms): 37 to 62 s each on 16 vCPUs (AMD EPYC).", "RPBE single point on a slab in our DFT code, with a search for lower electronic states, 2 runs (102 to 107 atoms): 32 to 174 s each on 16 vCPUs (AMD EPYC, Intel Xeon).", "rev-vdW-DF2 force constants of an adsorbate by finite differences in our DFT code (107 atoms): 772 s on 16 vCPUs (Intel Xeon)."]}